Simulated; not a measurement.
{"formula": "CuAlSeS", "space_group": "Cc", "property": "electric field gradients and quadrupole couplings", "method": {"name": "r²SCAN", "program": "dft", "known_error": "In our tests on 74 crystals, 83 quadrupole couplings of various elements lay typically 10% from the measured ones, and within 25% four times in five, though small ones can be far off."}, "notes": ["The gradients are for atoms at rest. Vzz is the tensor's principal value of largest size. A coupling is the size of eQVzz/h, for the isotope's tabulated quadrupole moment Q (Stone, IAEA, INDC(NDS)-0833, 2021).", "The remaining notes are on the crystal's structure and ground state.", "r²SCAN puts Cu's and Ag's filled d levels too high, so such a compound's gap is typically 0.6 to 1.1 eV too narrow, and can close."], "caution": "Some of these results are doubtful; see the notes after them.", "structure": {"cell": {"a": 7.699, "b": 7.698, "c": 6.584, "beta": 125.29}, "sites": [["Cu", "4a", 0, 0.1403, 0], ["Al", "4a", 0.0209, 0.3812, 0.5003], ["Se", "4a", 0.1401, 0.1245, 0.7501], ["S", "4a", 0.1361, 0.3801, 0.2506]], "relaxed_in": "r²SCAN", "starting_structure": "a calculated one from the Open Quantum Materials Database"}, "values": {"sites": {"Cu": {"Vzz_1e21_V_per_m2": 1.75, "asymmetry": 0.55, "Vzz_axis": "at 82° to its shortest bond (to S)", "isotope": "63Cu", "quadrupole_coupling_size_MHz": 9.31, "highest_NQR_line_MHz": 4.88}, "Al": {"Vzz_1e21_V_per_m2": -0.35, "asymmetry": 0.35, "isotope": "27Al", "quadrupole_coupling_size_MHz": 1.24, "highest_NQR_line_MHz": 0.362}, "Se": {"Vzz_1e21_V_per_m2": -10.4, "asymmetry": 0.69}, "S": {"Vzz_1e21_V_per_m2": 3.84, "asymmetry": 0.93, "isotope": "33S", "quadrupole_coupling_size_MHz": 6.45, "highest_NQR_line_MHz": 3.66}}}, "ground_state": {"method": "r²SCAN", "program": "dft", "energy_above_hull_meV_per_atom": 5, "magnetic_order": "none"}, "notes_on_the_results": {"notes": ["By Löwdin's projections, Cu's d orbitals hold 9.84 electrons, and dxy + dx²−y² − (dxz + dyz)/2 − dz² is −0.01, with z along the axis of Vzz. These counts move charge from anions to cations, so they compare only between sites with like neighbours, and to about 0.03 electron. A positive imbalance makes Vzz more positive, but uneven p orbitals, which aren't counted, often outweigh it.", "Where the asymmetry is near 1, Vzz's sign and axis say little."]}, "run_times": {"this_property": ["r²SCAN single point with electric field gradients (8 atoms, 245 k-points): 15 s on 4 vCPUs (AMD EPYC).", "r²SCAN single point (8 atoms, 245 k-points): 26 s on 4 vCPUs (AMD EPYC).", "Together these used 2.7 vCPU-minutes."]}}